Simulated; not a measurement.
{"formula": "CaAg3In2", "space_group": "Cmcm", "property": "plasma frequency and Fermi velocity", "method": {"name": "r²SCAN", "program": "The DFT code and BoltzTraP2 26.3.1", "known_error": "In our tests on 28 metals, its plasma frequencies missed the measured ones by 13% in the median and were mostly too high, most of all in the magnets Fe and FeSn, at 1.7 and 2.6 times the measured."}, "notes": ["BoltzTraP2 interpolated the bands from 6400 irreducible k-points. The sums over the Fermi surface are at 300 K, without spin–orbit coupling. The plasma frequency is Drude's, unscreened. All electrons are taken to have one mean free path λ, which isn't calculated. Correlations that make electrons heavier are left out."], "caution": "The crystal's structure or ground state is in some doubt; see the notes after the results.", "structure": {"cell": {"a": 10.74, "b": 8.484, "c": 6.064}, "sites": [["Ca", "4c", 0, 0.1519, 0.25], ["Ag", "4c", 0, 0.5179, 0.25], ["Ag", "8g", 0.1344, 0.793, 0.25], ["In", "8e", 0.2772, 0, 0]], "relaxed_in": "r²SCAN", "starting_structure": "a guess, made by putting other elements into a known structure and scaling its cell"}, "values": {"plasma_frequency_eV": 4.93, "rms_fermi_velocity_1e5_m_per_s": 6.92, "resistivity_times_mean_free_path_1e-16_ohm_m2": 15.3, "lowest_plasma_frequency_eV": 4.37, "highest_plasma_frequency_eV": 5.55, "resistivity_times_mean_free_path_along_best_axis_1e-16_ohm_m2": 13.0, "resistivity_times_mean_free_path_along_worst_axis_1e-16_ohm_m2": 18.9}, "ground_state": {"method": "r²SCAN", "program": "dft", "energy_above_hull_meV_per_atom": 111, "magnetic_order": "none"}, "notes_on_the_results": {"notes": ["The plasma frequency is 5.55 eV along c, 4.79 along b and 4.37 along a, with a root mean square of 4.93. On their own k-mesh, these sums have 0.45 states per eV and atom at the Fermi level.", "The resistivity times λ is 13.0 × 10⁻¹⁶ Ω m² along c, 15.1 along b and 18.9 along a, with a harmonic mean of 15.3.", "The remaining notes are on the crystal's structure and ground state.", "The crystal's relaxation moved far from the starting structure.", "Another structure of this formula, one from Alexandria in space group C2/m, lies 77 meV per atom below the crystal."]}, "run_times": {"this_property": ["r²SCAN single point with band energies, 18 runs (12 atoms, 180 k-points): from 24 s (bands at 58 k-points) to 1.9 min (bands at 1,067 k-points) on 16 vCPUs, summing to 19 min.", "BoltzTraP2, band interpolation and Boltzmann transport, 5 runs (12 atoms, 6 bands): from 4 s (58 irreducible k-points) to 52 s (2,304 irreducible k-points) on 4 vCPUs (AMD EPYC), summing to 87 s.", "BoltzTraP2, band interpolation and Boltzmann transport (12 atoms, 6 bands, 6,400 irreducible k-points): 2.1 min on 32 vCPUs (AMD EPYC).", "Together these used 6.2 vCPU-hours."]}}